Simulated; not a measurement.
{"formula": "Ag3PtF8", "space_group": "C222", "property": "orbital make-up of the electronic states", "method": {"name": "r²SCAN, with Löwdin's projections of the states", "program": "our DFT code", "known_error": "In our tests on 61 crystals, our DFT code and VASP agreed within 0.05 eV on a centre and 1 point on a share nine times in ten, but another choice of orbitals often changes a share by 10 to 60% of itself, and typically moves a centre by 0.1 eV, or by 0.3 for an early metal's d and 0.7 for a metal's p."}, "notes": ["Our DFT code projects the states on free atoms' orbitals, made orthogonal by Löwdin's method, and our own script averages over energy, so counts and shares are approximate.", "A shell's centre is the mean energy of the middle 80% of its filled states, over all its element's atoms, and its marks are the means around their 10% and 90% points. Its count includes its share of the bonds, so a formally empty shell has one too.", "What a shell has below the lowest energy that is counted, as in the 2s bands of N, O and F, is left out, so its count can be short.", "Energies are from the Fermi level, and states are counted down to −12 eV. A shell may have gaps between its marks, so its centre is a mean and needn't be a level. Weight in a distant band can pull a mark far out, and the centre too.", "Densities of states are of both spins, and are converged to about 5%, except beside narrow peaks and in dips. Those at the Fermi level are averaged over about 0.1 eV, so beside a steep edge they take in its tail.", "The rest of the states lies in shells that aren't named, such as most elements' outer s, or in no orbital, as between the atoms. Most metals' empty p shells aren't projected on, so their neighbours' counts and shares take in part of that weight.", "These states are calculated without spin–orbit coupling, which would split Pt 5d.", "The remaining notes are on the crystal's structure and ground state.", "Without a U, r²SCAN can turn an insulating oxide or halide with moments into a metal.", "r²SCAN can give a metal moments that are too large, or that the real one lacks, and can choose the wrong order."], "caution": "The crystal's structure or ground state is in some doubt; see the notes after the results.", "values": {"filled_shells": {"Ag 4d": {"electrons_per_atom": 9.7, "centre_eV": -1.91, "lower_mark_eV": -4.2, "upper_mark_eV": -0.9}, "Pt 5d": {"electrons_per_atom": 7.4, "centre_eV": -4.48, "lower_mark_eV": -7.6, "upper_mark_eV": -1.4}, "F 2p": {"electrons_per_atom": 5.6, "centre_eV": -4.6, "lower_mark_eV": -6.9, "upper_mark_eV": -2.0}}, "states_at_the_fermi_level_per_eV_per_atom": 0.47, "mean_states_per_eV_per_atom_in_ranges_from_the_fermi_level": {"−1.5 to 0 eV": 0.69, "−0.3 to 0 eV": 0.31, "0 to 0.3 eV": 0.27, "0 to 1.5 eV": 0.054}, "shares_at_the_fermi_level_percent": {"Ag 4d": 61, "F 2p": 33, "Pt 5d": 2, "the rest": 3}, "states_at_the_fermi_level_per_eV_per_atom_of_its_element": {"Ag 4d": 1.15, "Pt 5d": 0.14, "F 2p": 0.23}}, "structure": {"cell": {"a": 5.595, "b": 10.814, "c": 6.954}, "sites": [["Ag", "2a", 0, 0, 0], ["Ag", "4k", 0.25, 0.25, 0.7601], ["Pt", "2d", 0, 0, 0.5], ["F", "4g", 0, 0.1947, 0], ["F", "4h", 0, 0.1806, 0.5], ["F", "8l", 0.2348, 0.0045, 0.7053]], "relaxed_in": "r²SCAN", "starting_structure": "a calculated one from the Alexandria database"}, "ground_state": {"method": "r²SCAN", "program": "our DFT code", "energy_above_hull_meV_per_atom": 59, "magnetic_order": "ferromagnetic", "kind_of_order_is_decided_in_this_method": false}, "notes_on_the_results": {"notes": ["Within 1.5 eV of the Fermi level the density of states, per eV and atom and averaged over about 0.1 eV, is highest (2.09) at the lower end of that range. Within 1.5 eV of the Fermi level it is lowest (0.000) at +1.10 eV.", "The remaining notes are on the crystal's structure and ground state.", "The magnetic order is undecided, since the lowest states are too close to rank with confidence.", "The ground state's Fermi level lies about 0.3 eV below a gap of about 1.5 eV, with 1 hole between them for every 12 atoms."]}, "run_times": {"this_property": ["Our DFT code, r²SCAN single point with density of states (12 atoms, 245 k-points, 1,690-point k-mesh for the density of states, spin-polarised): 90 s on 16 vCPUs (AMD EPYC)."]}}